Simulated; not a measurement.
{"formula": "BaNiCrS3", "space_group": "Cmcm", "property": "magnetic moments under pressure", "method": {"name": "r²SCAN, from cells of slightly less and more volume with the shape and atoms relaxed, at 0 K", "program": "dft", "known_error": "In our tests of r²SCAN on three strongly magnetic metals, the net moment's fall with pressure was within 12% of the measured one in two of them, but three times too small in YFe₂, and in 29 crystals whose d ln m/d ln V was 1 or more, another meta-GGA found no magnetic order in half, and typically differed by a factor of two in the rest."}, "notes": ["The remaining notes are on the crystal's structure and ground state.", "Without a U, r²SCAN can turn an insulating sulfide or selenide with moments into a metal, as r²SCAN did GaV₄S₈ in our tests, though most such metals had no gap in HSE06 either.", "r²SCAN can give a metal moments that are too large, or that the real one lacks, and can choose the wrong order."], "caution": "Some of these results are doubtful; see the notes after them.", "values": {"log_moment_slope_with_log_volume": 0.9, "hydrostatic_bulk_modulus_GPa": 60.5}, "structure": {"cell": {"a": 3.816, "b": 13.242, "c": 9.472}, "sites": [["Ba", "4c", 0, 0.2527, 0.25], ["Ni", "4c", 0, 0.5269, 0.25], ["Cr", "4a", 0, 0, 0], ["S", "4c", 0, 0.938, 0.25], ["S", "8f", 0, 0.3814, 0.5525]], "relaxed_in": "r²SCAN", "starting_structure": "a calculated one from the Alexandria database"}, "ground_state": {"method": "r²SCAN", "program": "dft", "energy_above_hull_meV_per_atom": 73, "magnetic_order": "ferrimagnetic"}, "notes_on_the_results": {"notes": ["With 2% less and more volume (steps of 0.02 in ln V), and the shape and atoms relaxed, in the same magnetic order, the pressure changes by +1.28 and −1.14 GPa, which is a bulk modulus of 60.5 GPa. Each 1% of volume changes a by 0.32%, b by 0.33% and c by 0.35%.", "The integral of the spin density's size, which is 0.81 μB per atom, changes by −1.78% when squeezed and by +1.83% when stretched, so d ln m/d ln V is 0.90. The net moment doesn't change.", "Its elastic constants didn't settle whether the structure is mechanically stable, and these results are for it with its symmetry kept."]}, "run_times": {"this_property": ["r²SCAN relaxation in a fixed cell, 8 runs (12 atoms, 432 k-points, spin-polarised): from 14 s (2 steps) to 72 s (3 steps) on 16 vCPUs, summing to 6.0 min."]}}